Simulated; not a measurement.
{"formula": "Mg3CuSi2", "space_group": "Pnma", "property": "Bader charges", "method": {"name": "r²SCAN, with Bader's analysis of the density", "program": "our DFT code", "known_error": "In our tests on over 100 crystals, our DFT code's and VASP's mean charges of an element differed by 0.01 e in the median, and by about 0.3 e at most, in perchlorates, where our DFT code's match a calculation with all the electrons."}, "notes": ["Sites are numbered by element in the order of the structure's list, and are given only where an element's atoms differ by 0.05 e or more.", "A Bader charge is not an oxidation state: in a salt it's usually smaller, and in an alloy it also counts how the atoms share the space.", "Our own script averages the atoms' charges, and gives any maximum of the density on a bond between two like atoms of a non-metal or metalloid to those atoms.", "Electrons between the atoms, as in an electride, count as an atom's unless the density has a maximum there."], "structure": {"cell": {"a": 10.379, "b": 3.928, "c": 10.713}, "sites": [["Mg", "4c", 0.0534, 0.25, 0.1145], ["Mg", "4c", 0.2166, 0.25, 0.7937], ["Mg", "4c", 0.3763, 0.25, 0.0488], ["Cu", "4c", 0.1228, 0.25, 0.3629], ["Si", "4c", 0.3069, 0.25, 0.486], ["Si", "4c", 0.4835, 0.25, 0.8073]], "relaxed_in": "r²SCAN", "starting_structure": "a calculated one from the Alexandria database"}, "values": {"mean_charges_e": {"Mg": 1.58, "Cu": -1.11, "Si": -1.81}, "charges_of_unlike_sites_e": {"Si1": -2.02, "Si2": -1.6}, "mean_basin_volumes_Å3": {"Mg": 6.8, "Cu": 20.8, "Si": 34.0}}, "ground_state": {"method": "r²SCAN", "program": "our DFT code", "energy_above_hull_meV_per_atom": 111, "magnetic_order": "none"}, "run_times": {"this_property": ["Our DFT code, r²SCAN single point with Bader charges (24 atoms, 224 k-points): 44 s on 16 vCPUs (Intel Xeon)."]}}